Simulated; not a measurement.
{"formula": "Li2ZrO3", "space_group": "C2/c", "property": "band gap", "method": {"name": "HSE06, without phonons or spin–orbit coupling, but for the values that name the coupling", "program": "dft"}, "notes": ["Coordinates of k are in the reciprocal axes of the conventional cell."], "structure": {"cell": {"a": 5.371, "b": 9.034, "c": 5.397, "beta": 112.03}, "sites": [["Li", "4e", 0, 0.2413, 0.25], ["Li", "4e", 0, 0.925, 0.25], ["Zr", "4e", 0, 0.5913, 0.25], ["O", "4c", 0.25, 0.25, 0], ["O", "8f", 0.2309, 0.4243, 0.5127]], "relaxed_in": "r²SCAN", "starting_structure": "a calculated one from the Materials Project"}, "values": {"band_gap_eV": 5.52, "gap_type": "direct", "valence_top_at": "zone-boundary point k = (0, 1, 0)", "conduction_bottom_at": "zone-boundary point k = (0, 1, 0)", "least_direct_gap_eV": 5.52, "band_gap_with_spin_orbit_eV": 5.52}, "measured": ["Measured: smallest direct gap 5.5 eV (powder, UV-vis diffuse reflectance)."], "ground_state": {"method": "r²SCAN", "program": "dft", "energy_above_hull_meV_per_atom": 0, "band_gap_eV": 4.47, "magnetic_order": "none"}, "notes_on_the_results": {"notes": ["The valence bands are as high at Γ, to within 0.01 eV.", "Spin–orbit coupling doesn't change the gap in r²SCAN on this structure, and so is taken not to change HSE06's."], "on_the_method": {"known_error": "In our tests on crystals other than halides to which it gave 4 to 6 eV, HSE06 missed 14 measured band gaps by 0.4 eV on average, nearly always too narrow, and 28 edges of absorption by as much, either way."}}, "run_times": {"this_property": ["HSE06 single point with band energies (12 atoms, 36 k-points, bands at 3 k-points): 9 s on 16 vCPUs (AMD EPYC).", "r²SCAN+SOC single point with band energies (12 atoms, 84 k-points, with a search for the band edges over many further k-points): 10 s on 16 vCPUs (AMD EPYC).", "Together these used 5.1 vCPU-minutes.", "Of these, the runs added for a study of the band edges with spin–orbit coupling (methods run: r²SCAN+SOC) used 2.7 vCPU-minutes.", "A calculation may also rest on runs that weren't added for it."]}}